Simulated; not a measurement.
{"formula": "Er2Sn2O7", "space_group": "Fd-3m", "property": "infrared spectrum", "method": {"name": "r²SCAN, from the harmonic vibrations at Γ and the Born charges", "program": "our DFT code", "known_error": "In our tests of r²SCAN on 200 measured infrared and Raman lines of 41 crystals, half of the frequencies were within 1.6% and nine in ten within 7%, soft ones worst, but no intensity was compared with a measurement; none of those tests used our PAW files with 4f in the core."}, "notes": ["By symmetry, the optical modes are A1g + Eg + 4T2g, seen in Raman spectra alone; 7T1u, seen in infrared spectra alone; and 3A2u + 3Eu + 2T1g + 4T2u, seen in neither.", "Only a few kinds of bond are examined in naming a mode's motion, so it may also stretch others.", "The lines are at their harmonic, transverse frequencies. Stability away from Γ wasn't calculated. Intensities are areas, averaged over directions and for a mole of the formula as it's written. A relative one has the largest as 100, and is null where symmetry forbids the line. Only the main shares of the kinetic energy are given.", "The values leave out spin–orbit coupling.", "The remaining notes are on the crystal's structure and ground state.", "Er is calculated as trivalent, with its 4f electrons held in the core, so their moment and levels are left out. Its PAW file is pslibrary's, regenerated with an added f projector that was set by agreement with VASP.", "The gap in r²SCAN is usually too narrow, but the 4f levels that are left out, above all Pr's and Tb's, can really lie inside a wide gap, and make the real one narrower still.", "The ground state's values with spin–orbit coupling are our DFT code's without it, plus the changes that VASP finds in r²SCAN, since our DFT code can't add it with our PAW files that hold 4f electrons in the core."], "structure": {"origin_choice": 2, "cell": {"a": 10.328}, "sites": [["Er", "16c", 0, 0, 0], ["Sn", "16d", 0.5, 0.5, 0.5], ["O", "8a", 0.125, 0.125, 0.125], ["O", "48f", 0.4105, 0.125, 0.125]], "relaxed_in": "r²SCAN", "starting_structure": "a calculated one from the Materials Project"}, "values": {"infrared_active_lines": 7, "strongest_line_cm-1": 345, "its_intensity_km_per_mol": 3960, "total_intensity_km_per_mol": 8097, "highest_polar_longitudinal_frequency_cm-1": 707, "lines": [{"frequency_cm-1": 59, "symmetry": "T2u", "relative_intensity": null, "raman_active": false, "kinetic_energy": "Er 99%"}, {"frequency_cm-1": 97, "symmetry": "T1u", "relative_intensity": 11, "raman_active": false, "kinetic_energy": "Er 46%, Sn 41%"}, {"frequency_cm-1": 97, "symmetry": "Eu", "relative_intensity": null, "raman_active": false, "kinetic_energy": "Er 83%"}, {"frequency_cm-1": 128, "symmetry": "T1u", "relative_intensity": 2, "raman_active": false, "kinetic_energy": "Er 92%"}, {"frequency_cm-1": 166, "symmetry": "T2u", "relative_intensity": null, "raman_active": false, "kinetic_energy": "Sn 90%"}, {"frequency_cm-1": 167, "symmetry": "Eu", "relative_intensity": null, "raman_active": false, "kinetic_energy": "Sn 43%, O 42%"}, {"frequency_cm-1": 206, "symmetry": "T1u", "relative_intensity": 36, "raman_active": false, "kinetic_energy": "Sn 65%, O 31%"}, {"frequency_cm-1": 228, "symmetry": "A2u", "relative_intensity": null, "raman_active": false, "kinetic_energy": "Er 92%"}, {"frequency_cm-1": 239, "symmetry": "T1g", "relative_intensity": null, "raman_active": false, "kinetic_energy": "O 100%"}, {"frequency_cm-1": 278, "symmetry": "A2u", "relative_intensity": null, "raman_active": false, "kinetic_energy": "Sn 94%"}, {"frequency_cm-1": 295, "symmetry": "T1u", "relative_intensity": 1, "raman_active": false, "kinetic_energy": "O 88%"}, {"frequency_cm-1": 310, "symmetry": "T2g", "relative_intensity": null, "raman_active": true, "kinetic_energy": "O 100%"}, {"frequency_cm-1": 315, "symmetry": "T2u", "relative_intensity": null, "raman_active": false, "kinetic_energy": "O 95%"}, {"frequency_cm-1": 345, "symmetry": "T1u", "relative_intensity": 100, "raman_active": false, "kinetic_energy": "O 73%, Sn 22%"}, {"frequency_cm-1": 356, "symmetry": "Eg", "relative_intensity": null, "raman_active": true, "kinetic_energy": "O 100%"}, {"frequency_cm-1": 414, "symmetry": "T2g", "relative_intensity": null, "raman_active": true, "kinetic_energy": "O 100%"}, {"frequency_cm-1": 419, "symmetry": "Eu", "relative_intensity": null, "raman_active": false, "kinetic_energy": "O 56%, Sn 42%", "motion": "stretches Sn–O"}, {"frequency_cm-1": 439, "symmetry": "T1u", "relative_intensity": 15, "raman_active": false, "kinetic_energy": "O 81%, Sn 18%"}, {"frequency_cm-1": 460, "symmetry": "A2u", "relative_intensity": null, "raman_active": false, "kinetic_energy": "O 98%"}, {"frequency_cm-1": 497, "symmetry": "A1g", "relative_intensity": null, "raman_active": true, "kinetic_energy": "O 100%"}, {"frequency_cm-1": 539, "symmetry": "T2g", "relative_intensity": null, "raman_active": true, "kinetic_energy": "O 100%"}, {"frequency_cm-1": 572, "symmetry": "T1g", "relative_intensity": null, "raman_active": false, "kinetic_energy": "O 100%", "motion": "stretches Sn–O"}, {"frequency_cm-1": 634, "symmetry": "T1u", "relative_intensity": 40, "raman_active": false, "kinetic_energy": "O 95%", "motion": "stretches Sn–O"}, {"frequency_cm-1": 723, "symmetry": "T2u", "relative_intensity": null, "raman_active": false, "kinetic_energy": "O 95%", "motion": "stretches Sn–O"}, {"frequency_cm-1": 758, "symmetry": "T2g", "relative_intensity": null, "raman_active": true, "kinetic_energy": "O 100%", "motion": "stretches Sn–O"}]}, "ground_state": {"method": "r²SCAN", "program": "our DFT code", "energy_above_hull_meV_per_atom": 0, "magnetic_order_without_4f_moments": "none"}, "notes_on_the_results": {"notes": ["The Born charges, as means over directions and each element's atoms, are 3.89 for Er, 4.09 for Sn and −2.28 for O. A flat surface's strongest phonon polariton, at which the permittivity is −1, lies at 686 cm⁻¹, and most of its motion is that of lines of higher frequency than the one at 345 cm⁻¹."]}, "run_times": {"this_property": ["Our DFT code, r²SCAN DFPT Γ-point phonons, permittivity and Born charges with their ground state (22 atoms, 4×4×4 k-mesh, 4×4×4 k-mesh for the field's response in a reduced basis): 5.3 min on 16 vCPUs (AMD EPYC)."]}}